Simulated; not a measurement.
{"formula": "Cs3LiNp3S8", "space_group": "R-3m", "property": "effective masses", "method": {"name": "r²SCAN+rVV10 without spin–orbit coupling or phonons, as the bare bands' conductivity masses, averaged over each edge's carriers at 300 K", "program": "The DFT code and BoltzTraP2 26.3.1"}, "notes": ["A carrier's mass is the harmonic mean over directions.", "The distance to the next band is the least at one k-point, among the states within 0.1 eV of the edge.", "The masses are averaged over magnetic domains.", "The moments are held in their order, which a real crystal may have lost at 300 K. Another order, even of nearly the same energy, can halve or double a heavy mass.", "Values are capped at 50 mₑ. A heavier mass is only rough, and the interpolation's noise can make it far too light.", "In reality an actinide's 5f bands are much changed by spin–orbit coupling and by correlation, which are left out, so the figures for any edge that is made of them are only a rough guide.", "The remaining notes are on the crystal's structure and ground state.", "A partly filled 5f shell has several states in r²SCAN, and a calculation can end in one that is up to 0.1 eV per atom above the lowest, with another gap and another ranking of the magnetic orders.", "The ground state's moments on neptunium are the spins alone, without the orbital moments that spin–orbit coupling brings. The real moments on neptunium, and their order, may be quite different, or they may vanish.", "r²SCAN puts the filled 5f levels of neptunium too high and the empty ones too low, so the real gap may be much wider than r²SCAN's.", "r²SCAN+rVV10 can choose the wrong magnetic order, or give one to a crystal that really has none."], "caution": "Some of these results are doubtful; see the notes after them.", "structure": {"cell": {"a": 8.057, "c": 24.097}, "sites": [["Cs", "9d", 0.5, 0, 0.5], ["Li", "3a", 0, 0, 0], ["Np", "9e", 0.5, 0, 0], ["S", "6c", 0, 0, 0.2715], ["S", "18h", 0.1603, 0.8397, 0.6082]], "relaxed_in": "r²SCAN+rVV10", "starting_structure": "a calculated one from the Alexandria database"}, "values": {"electron_mass_mₑ": 41, "electron_masses_by_direction_mₑ": {"in the ab plane": 31, "along c": "over 50"}, "electron_density_of_states_mass_mₑ": 13, "effective_density_of_conduction_states_at_300_K_per_cm3": 1.2e+21, "distance_to_the_next_conduction_band_of_its_spin_eV": 0.0, "hole_mass_mₑ": 8.9, "hole_masses_by_direction_mₑ": {"in the ab plane": 6.7, "along c": 26}, "hole_density_of_states_mass_mₑ": 6.0, "effective_density_of_valence_states_at_300_K_per_cm3": 3.7e+20, "distance_to_the_next_valence_band_of_its_spin_eV": 0.0}, "ground_state": {"method": "r²SCAN+rVV10", "program": "dft", "energy_above_hull_meV_per_atom": 37, "magnetic_order": "antiferromagnetic"}, "notes_on_the_results": {"notes": ["Electrons: 30.8 mₑ in the ab plane and 120 along c, with a harmonic mean of 41.0. Their density-of-states mass, with all bands and valleys, is 13.5 mₑ. At the edge's own wavevector, the next band of its spin lies 0.18 eV higher. Among the states within 0.1 eV of the edge, that vertical distance falls to zero.", "The gap of these bands, 1.16 eV, is well under HSE06's, 2.33, so their edges may be other states than the real ones, or have other shapes.", "The magnetic cell is twice as large as the crystal's primitive cell. That folds the bands, so the next band can be the same one, brought from another wavevector."], "on_the_method": {"known_error": "We have no test on magnets or on bands as narrow as its electrons' and holes', whose masses depend strongly on the functional, and whose real carriers often hop as small polarons."}}, "run_times": {"this_property": ["r²SCAN+rVV10 single point with band energies, 3 runs (30 atoms, 48 k-points, bands at 22 k-points, spin-polarised): 19 to 25 min each on 16 vCPUs (Intel Xeon), summing to 63 min.", "r²SCAN+rVV10 single point with band energies, 5 runs (30 atoms, 48 k-points, spin-polarised): from 10 min (bands at 22 k-points) to 32 min (bands at 320 k-points) on 32 vCPUs (Intel Xeon), summing to 97 min.", "BoltzTraP2, band interpolation and Boltzmann transport (30 atoms, 36 bands, 214 irreducible k-points): 7 s on 4 vCPUs (AMD EPYC).", "Together these used 69 vCPU-hours."]}}